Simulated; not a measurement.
{"formula": "Cu2HgSiTe2S2", "space_group": "C2", "property": "Seebeck coefficient against doping and temperature", "of": {"carriers": "holes"}, "method": {"name": "Boltzmann equation at a constant relaxation time, on r²SCAN's bands with spin–orbit coupling", "program": "The DFT code and BoltzTraP2 26.3.1", "known_error": "In our tests on 18 doped crystals with gaps under 1 eV in r²SCAN, it missed 76 measured coefficients by 24 μV/K in the median, and nine in ten by under 100."}, "notes": ["The undoped values hang on the gap, and the coefficient above all on the assumption that electrons and holes have the same relaxation time. At 300 K they hold only for a perfect crystal, since a real one's defects can outnumber so few carriers.", "Each mass is that of one parabolic band with as many holes and the same conductivity or Seebeck coefficient. Those are of the holes alone, and count the undoped crystal's own among them.", "The values without an axis are for grains of all orientations side by side. In so low a symmetry the axes are the conductivity's principal ones, which are found anew at each doping and temperature.", "While one sign of carrier conducts, the coefficient depends on how the relaxation time changes with energy, and not on its length. The second set of values has scattering in proportion to the density of states, which in doped crystals missed measurements by more, nearly always falling short, and sometimes had the wrong sign.", "Doping only moves the Fermi level in the static crystal's bands, which is crude at 10²¹ per cm³. Phonon drag and polarons are left out, and whether the crystal can be so doped or so heated isn't calculated.", "The remaining notes are on the crystal's structure and ground state.", "r²SCAN puts Cu's and Ag's filled d levels too high, so such a compound's gap is typically 0.6 to 1.1 eV too narrow, and can close."], "caution": "Some of these results are doubtful; see the notes after them.", "structure": {"cell": {"a": 12.314, "b": 5.816, "c": 5.8, "beta": 116.01}, "sites": [["Cu", "4c", 0.2499, 0, 0.3033], ["Hg", "2a", 0, 0.5007, 0], ["Si", "2b", 0, 0.0482, 0.5], ["Te", "4c", 0.1412, 0.7927, 0.861], ["S", "4c", 0.1261, 0.2376, 0.4032]], "relaxed_in": "r²SCAN", "starting_structure": "a calculated one from the Open Quantum Materials Database"}, "values": {"net_doping_per_cm3": [1e+18, 1e+19, 1e+20, 1e+21], "seebeck_coefficient_microvolt_per_K": {"300 K": [393, 210, 96, 72], "600 K": [224, 355, 206, 115], "900 K": [-125, 194, 284, 148]}, "seebeck_coefficient_with_scattering_by_density_of_states_microvolt_per_K": {"300 K": [312, 130, 16, 1], "600 K": [-224, 198, 72, 8], "900 K": [-206, -164, 104, 26]}, "seebeck_coefficient_by_axis_microvolt_per_K": {"best conducting": {"300 K": [382, 198, 75, 77], "600 K": [306, 323, 169, 121], "900 K": [-146, 234, 246, 152]}, "second": {"300 K": [416, 236, 121, 56], "600 K": [196, 393, 237, 94], "900 K": [-94, 190, 306, 127]}, "third": {"300 K": [432, 251, 138, 91], "600 K": [-8, 424, 276, 144], "900 K": [-144, 100, 343, 180]}}, "conductivity_over_relaxation_time_1e18_per_ohm_m_s": {"300 K": [0.08, 0.73, 5.0, 32], "600 K": [0.084, 0.5, 4.2, 29], "900 K": [0.57, 0.58, 3.4, 26]}, "conductivity_over_relaxation_time_by_axis_1e18_per_ohm_m_s": {"best conducting": {"300 K": [0.17, 1.5, 8.7, 42], "600 K": [0.13, 0.89, 6.7, 38], "900 K": [0.68, 0.78, 4.8, 33]}, "second": {"300 K": [0.056, 0.53, 4.8, 36], "600 K": [0.083, 0.47, 4.5, 33], "900 K": [0.67, 0.66, 3.9, 29]}, "third": {"300 K": [0.014, 0.14, 1.4, 17], "600 K": [0.037, 0.15, 1.5, 16], "900 K": [0.37, 0.31, 1.5, 15]}}, "undoped_seebeck_coefficient_microvolt_per_K": {"300 K": -276, "600 K": -186, "900 K": -160}, "undoped_seebeck_coefficient_with_scattering_by_density_of_states_microvolt_per_K": {"300 K": -580, "600 K": -300, "900 K": -203}, "undoped_seebeck_coefficient_by_axis_microvolt_per_K": {"best conducting": {"300 K": -56, "600 K": -81, "900 K": -181}, "second": {"300 K": -403, "600 K": -228, "900 K": -139}, "third": {"300 K": -588, "600 K": -316, "900 K": -160}}, "undoped_conductivity_over_relaxation_time_1e18_per_ohm_m_s": {"300 K": 0.00092, "600 K": 0.088, "900 K": 0.6}, "undoped_conductivity_over_relaxation_time_by_axis_1e18_per_ohm_m_s": {"best conducting": {"300 K": 0.0013, "600 K": 0.11, "900 K": 0.72}, "second": {"300 K": 0.00092, "600 K": 0.096, "900 K": 0.7}, "third": {"300 K": 0.00055, "600 K": 0.058, "900 K": 0.39}}, "undoped_carriers_of_each_sign_per_cm3": {"300 K": 3100000000000000.0, "600 K": 4.3e+17, "900 K": 4e+18}, "fermi_level_below_the_valence_band_top_eV": {"300 K": [-0.05, 0.01, 0.12, 0.29], "600 K": [-0.18, -0.07, 0.07, 0.26], "900 K": [-0.25, -0.18, 0.0, 0.23]}, "conductivity_mass_in_electron_masses": {"300 K": [0.35, 0.39, 0.57, 0.88], "600 K": [0.55, 0.56, 0.67, 0.97], "900 K": [0.77, 0.78, 0.83, 1.1]}, "seebeck_mass_in_electron_masses": {"300 K": [0.46, 0.49, 0.74, 2.5], "600 K": [0.8, 0.83, 1.1, 2.1], "900 K": [1.3, 1.3, 1.4, 2.0]}, "highest_power_factor_over_relaxation_time_1e10_W_per_m_K2_s": {"300 K": 16, "600 K": 39, "900 K": 57}, "doping_at_that_power_factor_per_cm3": {"300 K": 1e+21, "600 K": 1e+21, "900 K": 1e+21}, "seebeck_coefficient_at_that_power_factor_microvolt_per_K": {"300 K": 72, "600 K": 115, "900 K": 148}, "with_a_coefficient_of_at_least_100_microvolt_per_K": {"highest_power_factor_over_relaxation_time_1e10_W_per_m_K2_s": {"300 K": 4.4}, "doping_at_that_power_factor_per_cm3": {"300 K": 8e+19}, "seebeck_coefficient_at_that_power_factor_microvolt_per_K": {"300 K": 101}}, "gap_of_these_bands_eV": 0.35}, "ground_state": {"method": "r²SCAN", "program": "dft", "energy_above_hull_meV_per_atom": 76, "magnetic_order": "none"}, "notes_on_the_results": {"notes": ["The undoped crystal's own electrons and holes change the coefficient by 10 μV/K or more up to 10¹⁸ per cm³ at 600 K and up to 10¹⁹ at 900 K, and the second set's often at heavier doping and lower temperature too. Those values, of which some even have their sign reversed, hang on the gap, and on giving electrons and holes the same relaxation time. r²SCAN usually makes a gap too narrow. HSE06 gives these bands a gap of 0.96 eV.", "The bands have a gap of 0.35 eV, against a gap of 0.39 eV without spin–orbit coupling.", "Within 0.3 eV of their top, the valence bands have maxima at Γ (one valley) and at Γ (one valley, 0.20 eV lower).", "The sums count the calculated bands' states within 1.2 eV of the band edges, with BoltzTraP2's limit on the Fermi function's argument (fd._FD_XMAX) set to 60. For the second set, our script finds the mean squared velocity at each energy in bins of 0.005 meV, on up to eight randomly shifted k-meshes.", "BoltzTraP2 interpolated the bands from 416 k-points that symmetry leaves distinct, and misses further points near the edges by about 1 meV. As a check, the sums were repeated with those further points in the interpolation, with other random shifts. That changes the given tables of Seebeck coefficients and conductivities by 1% or less, with a coefficient's size taken as at least 86 μV/K and at most 500.", "The highest power factor is sought among the dopings of 10¹⁷ to 10²¹ per cm³ that give the coefficient the carriers' own sign, and leave the Fermi level within 0.5 eV of the gap. At 300, 600 and 900 K it is still rising at one of those limits. At 300 K its coefficient is under 100 μV/K in size, so the carriers' own conduction of heat would leave a poor thermoelectric."]}, "run_times": {"this_property": ["r²SCAN+SOC single point with band energies, 4 runs (8 atoms, 120 k-points): from 25 s (bands at 65 k-points) to 48 s (bands at 191 k-points) on 16 vCPUs (AMD EPYC), summing to 2.4 min.", "BoltzTraP2, band interpolation and Boltzmann transport, 2 runs (8 atoms, 10 bands): 54 s (452 irreducible k-points) and 56 s (416 irreducible k-points) on 4 vCPUs (AMD EPYC).", "BoltzTraP2, band interpolation and search for valleys (8 atoms, 10 bands, 416 irreducible k-points): 29 s on 4 vCPUs (AMD EPYC).", "Together these used 48 vCPU-minutes."]}}